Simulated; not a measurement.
{"formula": "BiGaO3", "space_group": "P2_1/c", "property": "electric field gradients and quadrupole couplings", "method": {"name": "r²SCAN", "program": "dft", "known_error": "In our tests on 74 crystals, 83 quadrupole couplings of various elements lay typically 10% from the measured ones, and within 25% four times in five, though small ones can be far off."}, "notes": ["The gradients are for atoms at rest. Vzz is the tensor's principal value of largest size. A coupling is the size of eQVzz/h, for the isotope's tabulated quadrupole moment Q (Stone, IAEA, INDC(NDS)-0833, 2021, and for Bi arXiv:2503.19488). A site's number counts its element's sites in the structure's order. The gradients are calculated with harder PAW data than usual, which can change the gradients at elements other than Bi by about a tenth.", "Spin–orbit coupling is left out, which can move the gradients at and beside Bi. In our tests it moved some heavy elements' by next to nothing, and Bi's in Bi₂Se₃ by over half.", "The remaining notes are on the crystal's structure and ground state.", "With spin–orbit coupling a gap in r²SCAN is usually too narrow, so it needn't be nearer the real one than the gap without."], "caution": "Some of these results are doubtful; see the notes after them.", "values": {"sites": {"Bi": {"Vzz_1e21_V_per_m2": -43.6, "asymmetry": 0.44, "Vzz_axis": "at 32° to its shortest bond (to O)", "isotope": "209Bi", "quadrupole_coupling_size_MHz": 445, "highest_NQR_line_MHz": 73.0}, "Ga": {"Vzz_1e21_V_per_m2": 7.91, "asymmetry": 0.31, "isotope": "69Ga", "quadrupole_coupling_size_MHz": 32.7, "highest_NQR_line_MHz": 16.6}, "O1": {"Vzz_1e21_V_per_m2": -5.59, "asymmetry": 0.8, "isotope": "17O", "quadrupole_coupling_size_MHz": 3.46, "highest_NQR_line_MHz": 0.945}, "O2": {"Vzz_1e21_V_per_m2": -4.36, "asymmetry": 0.97, "isotope": "17O", "quadrupole_coupling_size_MHz": 2.7, "highest_NQR_line_MHz": 0.717}, "O3": {"Vzz_1e21_V_per_m2": -2.84, "asymmetry": 0.36, "isotope": "17O", "quadrupole_coupling_size_MHz": 1.76, "highest_NQR_line_MHz": 0.515}}}, "structure": {"cell": {"a": 7.29, "b": 5.192, "c": 8.456, "beta": 116.82}, "sites": [["Bi", "4e", 0.2073, 0.2255, 0.1151], ["Ga", "4e", 0.4, 0.7411, 0.485], ["O", "4e", 0.1462, 0.6293, 0.4669], ["O", "4e", 0.3239, 0.0815, 0.3893], ["O", "4e", 0.4812, 0.5512, 0.3365]], "relaxed_in": "r²SCAN", "starting_structure": "a calculated one from the Alexandria database"}, "ground_state": {"method": "r²SCAN", "program": "dft", "energy_above_hull_meV_per_atom": 65, "magnetic_order": "none"}, "notes_on_the_results": {"notes": ["By Löwdin's projections, Bi's p orbital along the axis of Vzz holds 0.62 electrons, and the two across it 0.51 each on average. These counts move charge from anions to cations, so they compare only between sites with like neighbours, and to about 0.03 electron. In our tests an imbalance of under 0.2 electron followed the gradient poorly.", "Where the asymmetry is near 1, Vzz's sign and axis say little.", "The remaining notes are on the crystal's structure and ground state.", "Another structure of this formula, a measured one (COD 4002370) in space group Pcca, lies 49 meV per atom below the crystal.", "Without spin–orbit coupling, a wide gap in r²SCAN of an oxide of Bi is typically within about 10% of the measured edge of absorption."]}, "run_times": {"this_property": ["r²SCAN single point with electric field gradients (20 atoms, 144 k-points, 800 eV cutoff): 24 s on 16 vCPUs (AMD EPYC).", "r²SCAN single point (20 atoms, 144 k-points): 13 s on 16 vCPUs (AMD EPYC).", "Together these used 9.9 vCPU-minutes."]}}